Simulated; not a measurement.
{"formula": "Ca3Ti2O7", "space_group": "Cmc2_1", "property": "Pockels effect", "method": {"name": "r²SCAN perturbation theory for χ⁽²⁾, the Raman tensors, the Born charges and the vibrations at Γ, in a clamped cell at 0 K and at low optical frequency", "program": "The DFT code, with our own scripts for combining those by Veithen, Gonze and Ghosez's formula", "known_error": "In our tests on ten bulk crystals with gaps over 1.5 eV in r²SCAN, a main entry was typically 16% from the measured one and 0.6 to 1.3 times it, but three or four times off against films of AlN and GaN, and other entries were rougher."}, "notes": ["r is in Voigt's notation, with x, y and z along a, b and c. Symmetry gives the entries that aren't listed, and all change sign in the inverted crystal.", "Each largest value is over all polarisations of the light and directions of the field. The field's sense, which isn't given, is the one that makes r positive, and its parts' signs follow that.", "A field E changes the refractive index n by −n³rE/2.", "The remaining notes are on the crystal's structure and ground state.", "The gap in r²SCAN is typically 20 to 30% too narrow, by our tests."], "structure": {"cell": {"a": 19.387, "b": 5.406, "c": 5.451}, "sites": [["Ca", "4a", 0, 0.2463, 0], ["Ca", "8b", 0.1876, 0.2415, 0.076], ["Ti", "8b", 0.0996, 0.2499, 0.5438], ["O", "4a", 0, 0.3214, 0.5517], ["O", "8b", 0.0843, 0.0388, 0.2446], ["O", "8b", 0.1121, 0.4601, 0.8241], ["O", "8b", 0.1976, 0.1862, 0.5164]], "relaxed_in": "r²SCAN", "starting_structure": "a calculated one from the Materials Project"}, "values": {"largest_r_pm_per_V": 33.9, "largest_n3r_pm_per_V": 370, "largest_n3r_over_the_permittivity_along_the_field_pm_per_V": 4.56, "of_the_largest_r": {"light_polarised": "along c", "field": "along c", "electrons_part_pm_per_V": 0.79, "ions_part_pm_per_V": 33.1, "clamped_permittivity_along_the_field": 90.7, "vibrations_that_give_most": [{"frequency_cm-1": 125, "part_pm_per_V": 18.2, "kinetic_energy": "44% on Ca, 36% on O and 20% on Ti"}, {"frequency_cm-1": 173, "part_pm_per_V": 9.82, "kinetic_energy": "39% on O, 38% on Ca and 23% on Ti"}]}, "of_the_largest_n3r_over_the_permittivity": {"light_polarised": "at θ = 4° from z and φ = 0° from x", "field": "at θ = 52° from z and φ = 0° from x", "refractive_index": 2.218, "r_pm_per_V": 20.9, "electrons_part_pm_per_V": 0.52, "ions_part_pm_per_V": 20.4, "clamped_permittivity_along_the_field": 50.1, "vibrations_that_give_most": [{"frequency_cm-1": 125, "part_pm_per_V": 11.1, "kinetic_energy": "44% on Ca, 36% on O and 20% on Ti"}, {"frequency_cm-1": 173, "part_pm_per_V": 6.02, "kinetic_energy": "39% on O, 38% on Ca and 23% on Ti"}]}, "r_pm_per_V": {"r33": 33.9, "r23": 17.4, "r42": 17.1, "r13": 9.49, "r51": 1.66}, "electrons_parts_pm_per_V": {"r33": 0.79, "r23": 0.39, "r42": 0.39, "r13": 0.31, "r51": 0.3}, "ions_parts_pm_per_V": {"r33": 33.1, "r23": 17.0, "r42": 16.7, "r13": 9.18, "r51": 1.36}, "refractive_indices_for_light_polarised": {"along a": 2.183, "along b": 2.226, "along c": 2.218}}, "measured": ["Measured: refractive index 2.22 (at 589 nm, in the basal plane).", "Measured: refractive index 2.16 (at 589 nm, along c)."], "ground_state": {"method": "r²SCAN", "program": "dft", "energy_above_hull_meV_per_atom": 11, "magnetic_order": "none"}, "notes_on_the_results": {"notes": ["The electrons' response keeps r²SCAN's own gap, which is about 2.9 eV on its k-mesh, though a mesh can miss the band edges. The cell is clamped, as above its acoustic resonances, so the part that a piezoelectric strain adds is left out.", "The product n³r is largest for about the same light and field as r."]}, "run_times": {"this_property": ["r²SCAN DFPT Raman tensors and χ⁽²⁾ with their ground state (24 atoms, 36 k-points, 240-point k-mesh for the field's response in a reduced basis): 43 min on 16 vCPUs (AMD EPYC).", "r²SCAN DFPT Γ-point phonons, permittivity and Born charges with their ground state (24 atoms, 75 k-points, 144-point k-mesh for the field's response in a reduced basis): 30 min on 16 vCPUs (AMD EPYC).", "Together these used 19 vCPU-hours."]}}